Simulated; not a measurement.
{"subject": "Segregation of S to the coincidence interface of Rh(111) with Ti-terminated TiN(111)", "series": ["Guests at the coincidence interface of Rh(111) with Ti-terminated TiN(111), in which the guest changes", "S at the interfaces of Rh (fcc), in which the other material or the faces that meet changes"], "method": "Plane-wave PAW r²SCAN, at a cutoff of 510 eV, with no spin–orbit coupling, zero-point energy or entropy. The periodic cell has 187 sites and one guest for every 1.00 nm² of the interface, 10.7 Å from its images. Its size is fixed, and its second interface, whose atoms are held, is 13.2 Å away across the Rh. The learned potential PET-MAD proposed forms at the interface from 72 starts. r²SCAN relaxed 9 of those forms, mostly the likeliest to be lowest. The perfect crystal, in a cell of 108 sites, was searched likewise. The starts had the guest both on sites and in holes, and an atom that it replaces goes to the perfect crystal. A guest beside a vacancy wasn't tried, and a large one may lie lower there. Nor was it tried on the sites of the TiN or inside that, where it may lie lower. Relaxations ran to 0.015 eV/Å, looser than the program's default, on 4 k-points with a Gaussian smearing of 0.25 eV. Each energy is a single point on 25 k-points, at a smearing of 0.15 eV, with a search for lower electronic states, extrapolated to no smearing. In those the program solves a few k-points and interpolates to the rest, which isn't its default, and the search's trials take a coarser mesh. The other cells' meshes are about as dense. The other methods are such single points on r²SCAN's lowest structures, scaled to their own volume of Rh: PBEsol (480 eV, lengths × 0.9943) and RPBE (480 eV, lengths × 1.0142). Neighbours are an element's atoms up to 1.25 times as far as its nearest. A segregation energy is a form's energy less that of the guest's lowest form in the perfect crystal, so a negative one means that the interface binds it. Whether the guest would dissolve or precipitate isn't tested.", "known_errors": "In our tests on 6 cases at interfaces, twice the area moved the lowest segregation energy by 0.04 eV on average (8% of the mean size, and at most 0.11 eV), and the change in the work of separation by 0.07 eV on average (8% of the mean size, and at most 0.18 eV). Harder searches on other potentials found a form over 0.05 eV lower, in the bulk or at the interface, in none of 20 random cases, and on the faces in 4 of 20. None of those tests had a compound wire or SiO2. ", "lab_check": "Too few measurements could be compared to pass or fail our segregation energies at interfaces. Against the only one, a loosely measured enthalpy at Al's interface with Al₂O₃, r²SCAN bound the guest too weakly, by 57% of the measured size.", "clean_interface": {"method": "r²SCAN", "surface_cells_of_wire_and_partner": [16, 13], "angle_between_their_shortest_lattice_vectors_deg": 13.9, "wire_strain_percent": 0, "partner_principal_strains_percent": [-0.4, -0.4], "wire_thickness_A": 13.2, "partner_thickness_A": 9.4, "wire_atoms_in_a_full_layer": 16, "wire_atoms_added_at_the_interface": 0, "wires_outer_layers": [{"atoms": 16, "spacing_from_the_partners_first_layer_A": 2.15}], "pairs_across_the_interface": {"Rh-N": {"shortest_A": 3.32}, "Rh-Ti": {"shortest_A": 2.34, "within_3.62_A": {"pairs_per_nm2": 54.0, "mean_A": 2.91}}}, "work_of_separation_J_m2": 5.56, "work_of_parting_one_layer_within_the_wire_J_m2": 3.4, "found_by": "learned potentials' searches over translations and the number of the wire's atoms, with the lowest forms relaxed in r²SCAN. The orientation and termination were chosen, and the interface was kept sharp."}, "in_the_perfect_crystal": [{"form": "in place of Rh", "r²SCAN": {"site_without_the_guest": {"neighbours": "12 Rh at a mean 2.69 Å", "Voronoi_volume_A3": 13.7}, "guest_off_that_site_A": 0.58, "guest_to_neighbours_A": {"Rh": [2.33, 2.33, 2.34, 2.34, 2.76, 2.76, 2.77, 2.77]}, "guest_Voronoi_volume_A3": 13.6, "largest_move_of_the_host_A": 0.03, "guest_Bader_charge_e": -0.33, "guest_Hirshfeld_moment_muB": 0.0}, "PBEsol": {"guest_Hirshfeld_moment_muB": 0.0}, "RPBE": {"guest_Hirshfeld_moment_muB": 0.0}}, {"form": "interstitial", "r²SCAN": {"nearest_site_of_the_clean_cell_A": 1.9, "guest_to_neighbours_A": {"Rh": [2.13, 2.13, 2.13, 2.13, 2.13, 2.13]}, "guest_Voronoi_volume_A3": 9.7, "largest_move_of_the_host_A": 0.23, "guest_Bader_charge_e": -0.2, "guest_Hirshfeld_moment_muB": 0.0, "above_the_lowest_eV": 0.86}}], "at_the_interface": [{"form": "in place of Rh, 1.2 Å from the plane", "such_places_per_nm2": 3.0, "r²SCAN": {"site_without_the_guest": {"neighbours": "1 Ti at a mean 2.34 Å and 9 Rh at a mean 2.68 Å", "Voronoi_volume_A3": 14.0}, "guest_off_that_site_A": 0.57, "guest_to_neighbours_A": {"Rh": [2.29, 2.37, 2.46, 2.47, 2.51, 2.68, 2.79], "Ti": [2.41]}, "guest_Voronoi_volume_A3": 12.9, "largest_move_of_the_host_A": 0.26, "guest_Bader_charge_e": -0.59, "guest_Hirshfeld_moment_muB": 0.0, "segregation_energy_eV": -0.74}, "PBEsol": {"guest_Hirshfeld_moment_muB": 0.0}, "RPBE": {"guest_Hirshfeld_moment_muB": 0.0}}, {"form": "in place of Rh, 1.1 Å from the plane", "such_places_per_nm2": 3.0, "r²SCAN": {"site_without_the_guest": {"neighbours": "1 Ti at a mean 2.37 Å and 9 Rh at a mean 2.71 Å", "Voronoi_volume_A3": 14.1}, "guest_off_that_site_A": 0.47, "guest_to_neighbours_A": {"Rh": [2.29, 2.35, 2.49, 2.76, 2.77, 2.85], "Ti": [2.38, 2.67, 2.93]}, "guest_Voronoi_volume_A3": 13.5, "largest_move_of_the_host_A": 0.57, "guest_Bader_charge_e": -0.78, "guest_Hirshfeld_moment_muB": 0.0, "segregation_energy_eV": -0.39}}, {"form": "in place of Rh, 3.4 Å from the plane (the tightest site)", "such_places_per_nm2": 1.0, "r²SCAN": {"site_without_the_guest": {"neighbours": "12 Rh at a mean 2.68 Å", "Voronoi_volume_A3": 13.7}, "guest_off_that_site_A": 0.48, "guest_to_neighbours_A": {"Rh": [2.3, 2.31, 2.48, 2.51, 2.54, 2.76, 2.84]}, "guest_Voronoi_volume_A3": 13.7, "largest_move_of_the_host_A": 0.07, "guest_Bader_charge_e": -0.39, "guest_Hirshfeld_moment_muB": 0.0, "segregation_energy_eV": -0.3}}, {"form": "in place of Rh, 1.0 Å from the plane", "such_places_per_nm2": 3.0, "r²SCAN": {"site_without_the_guest": {"neighbours": "3 Ti at a mean 2.73 Å, 9 Rh at a mean 2.71 Å and 3 N at a mean 3.72 Å", "Voronoi_volume_A3": 14.1}, "guest_off_that_site_A": 0.53, "guest_to_neighbours_A": {"Rh": [2.33, 2.34, 2.44, 2.79], "Ti": [2.48, 2.58, 2.58]}, "guest_Voronoi_volume_A3": 13.9, "largest_move_of_the_host_A": 0.15, "guest_Bader_charge_e": -0.84, "guest_Hirshfeld_moment_muB": 0.0, "segregation_energy_eV": -0.29}}, {"form": "in place of Rh, 1.1 Å from the plane (the roomiest site)", "such_places_per_nm2": 3.0, "r²SCAN": {"site_without_the_guest": {"neighbours": "2 Ti at a mean 2.62 Å, 9 Rh at a mean 2.71 Å and 2 N at a mean 3.71 Å", "Voronoi_volume_A3": 14.2}, "guest_off_that_site_A": 0.42, "guest_to_neighbours_A": {"Rh": [2.38, 2.38, 2.46, 2.73, 2.8, 2.83], "Ti": [2.47, 2.63, 2.85], "N": [3.19]}, "guest_Voronoi_volume_A3": 13.9, "largest_move_of_the_host_A": 0.15, "guest_Bader_charge_e": -0.76, "guest_Hirshfeld_moment_muB": 0.0, "segregation_energy_eV": -0.24}}, {"form": "in place of Rh, 1.1 Å from the plane", "such_places_per_nm2": 3.0, "r²SCAN": {"site_without_the_guest": {"neighbours": "2 Ti at a mean 2.62 Å, 9 Rh at a mean 2.72 Å and 3 N at a mean 3.88 Å", "Voronoi_volume_A3": 14.2}, "guest_off_that_site_A": 0.58, "guest_to_neighbours_A": {"Rh": [2.31, 2.32, 2.58, 2.58], "Ti": [2.42, 2.76, 2.87]}, "guest_Voronoi_volume_A3": 14.1, "largest_move_of_the_host_A": 0.16, "guest_Bader_charge_e": -0.73, "guest_Hirshfeld_moment_muB": 0.0, "segregation_energy_eV": -0.23}}], "lowest_form": {"segregation_energy_eV": {"r²SCAN": -0.74, "PBEsol": -0.85, "RPBE": -0.65}, "agreement": "The methods agree on the sign. In r²SCAN, PBEsol and RPBE the interface binds the guest. They span 0.20 eV, or 24% of the largest."}, "cohesion": {"method": "The cell is parted between its two materials by 13 Å of vacuum, with a dipole correction, and relaxed. The change in the work of separation is the guest's energy on the faces less that in its lowest form at the interface (Rice and Wang's measure), so a positive one strengthens it and a negative one embrittles it. This is ideal brittle parting, with no plasticity, and it matters only as far as the guest gathers there. r²SCAN relaxed 5 of the potential's forms on the faces. The two materials stay joined at the cell's second interface.", "lab_check": "This sort missed its lab check, of the sign of a guest's effect on adhesion. With the guest in the lowest form that counted on either face, r²SCAN (in some cases r²SCAN+rVV10) had the right sign in 12 of 13 cases where it lowers a measured adhesion, and in 6 of 11 where it raises one (3 of 11 before we found values on oxides' faces unsound, and stopped counting them). With the guest kept on the wire's face those were 9 of 13 and 9 of 11. Most of the measurements are loose, and a bare face can be far more reactive than a real one.", "doubts": ["Some of these results are doubtful; see the notes after them."], "with_the_guest_on_the_face_of_the_wire": {"form": "added, 1.7 Å beyond the outermost plane of the face of Rh", "r²SCAN": {"guest_to_neighbours_A": {"Rh": [2.24, 2.24, 2.25]}, "largest_move_of_the_host_A": 0.1, "guest_Bader_charge_e": -0.29, "guest_Hirshfeld_moment_muB": 0.0, "change_in_work_function_eV": 0.05, "segregation_energy_eV": -3.51}, "PBEsol": {"guest_Hirshfeld_moment_muB": 0.0}, "RPBE": {"guest_Hirshfeld_moment_muB": 0.0}, "change_in_work_of_separation_eV_per_guest": {"r²SCAN": -2.77, "PBEsol": -2.59, "RPBE": -2.66}}, "with_the_guest_on_the_face_of_the_other_material": {"form": "added, 1.7 Å beyond the outermost plane of the face of TiN", "r²SCAN": {"guest_to_neighbours_A": {"Ti": [2.42, 2.42, 2.42], "N": [3.33, 3.33, 3.33]}, "largest_move_of_the_host_A": 0.03, "guest_Bader_charge_e": -1.22, "guest_Hirshfeld_moment_muB": 0.11, "change_in_work_function_eV": 0.11}, "PBEsol": {"guest_Hirshfeld_moment_muB": 0.04}, "RPBE": {"guest_Hirshfeld_moment_muB": 0.07}}, "notes_on_the_results": {"doubts": ["In r²SCAN, PBEsol and RPBE, on the faces, the cell without the guest is magnetic, and the guest can change its moments.", "The clean Rh parts more easily within itself, so this isn't where the joint would break, and its own atoms may also gain by staying on the other face."]}}, "structure": {"about": "The lowest form at the interface, relaxed in r²SCAN, in Å, from the guest outwards. The interface is normal to z.", "cell": [[10.749, 0.0, 0.0], [-5.375, 9.309, 0.0], [5.375, -3.103, 22.64]], "atoms": "S 0.00 0.00 0.00; Rh 1.33 0.51 -1.80; Rh -1.44 0.55 -1.80; Ti 0.17 -0.01 2.41; Rh -0.09 -1.80 -1.67; Rh -1.27 2.07 0.43; Rh 1.39 2.04 0.49; Rh 2.61 -0.33 0.51; Rh -2.75 -0.16 0.46; Rh 1.23 -2.64 0.54; Rh -1.51 -2.57 0.54; Rh -0.02 2.89 -1.78; Rh 2.62 -1.84 -1.74; Rh -2.80 -1.77 -1.74; Ti -2.76 -0.83 2.68; Ti -1.99 2.15 2.66; Ti -0.62 -2.91 2.68; Ti 0.94 2.89 2.65; N -1.06 -1.21 3.77; Ti 2.27 -2.13 2.67; Ti 3.06 0.74 2.65; N -0.28 1.65 3.77; Rh -0.06 1.30 -3.97; N 1.79 -0.47 3.79; Rh 1.26 -1.04 -3.95; Rh 2.65 2.86 -1.75; Rh -1.43 -1.03 -3.94; Rh -2.72 2.88 -1.76; Rh 3.97 0.52 -1.74; Rh 0.02 4.41 0.53; Rh -4.12 0.56 -1.76; Rh 4.02 2.09 0.56; Rh -4.03 2.17 0.53; Rh 1.28 -4.13 -1.74; Rh -1.43 -4.11 -1.73; Rh 3.97 -2.59 0.56; Rh 2.62 1.31 -3.96; Rh -2.77 1.31 -3.95; N -3.16 0.90 3.81; Rh 2.64 4.38 0.55; Rh -0.08 -3.35 -3.92; Rh -2.68 4.39 0.53; N 2.61 2.39 3.81; N 1.02 -3.36 3.85; Ti -1.48 0.45 4.98; Ti 0.58 -1.67 5.00; Ti 1.38 1.18 4.99; Rh 5.32 -0.18 0.53; Rh 1.29 3.63 -3.95; Rh -1.41 3.63 -3.95; Rh 3.94 -1.03 -3.94; Ti -4.82 1.39 2.66; Rh -4.12 -1.02 -3.94; Rh 2.60 -3.37 -3.94; Rh 5.29 -1.79 -1.75; Rh -2.77 -3.35 -3.93; N -2.33 3.81 3.84; N -1.89 -4.07 3.83; Ti 5.12 -1.48 2.66; Rh 3.98 -4.12 -1.75; Ti -2.32 -2.41 5.04; N 4.69 0.21 3.84; Ti -0.67 3.34 5.03; N 3.88 -2.64 3.87; Rh -0.09 -0.28 -6.12; Ti 3.47 -0.97 5.05; N 0.17 -0.01 6.25; Rh -5.43 2.87 -1.73; Ti -4.00 4.29 2.65; Rh 1.27 2.05 -6.13; Ti 4.26 -4.29 2.67; Rh -1.43 2.07 -6.12; Rh 2.61 -0.28 -6.13; Ti -4.40 -0.26 5.04; Ti -3.56 2.60 5.04; Rh -2.79 -0.26 -6.12; Rh -4.11 3.63 -3.94; Rh 1.25 -2.59 -6.13; Rh -1.45 -2.59 -6.12; Ti -0.24 -4.56 5.05; Rh -5.46 1.31 -3.94; Ti 2.65 -3.84 5.04; N -2.72 -0.72 6.27; Ti 4.28 1.89 5.05; N -1.90 2.13 6.26; N -0.65 -2.87 6.27; N 0.99 2.86 6.27; N 3.04 0.71 6.28; N 2.23 -2.15 6.29; Rh -5.47 4.42 0.56; Rh 6.63 -2.48 0.53; N -5.22 3.07 3.83; Rh 5.30 -3.35 -3.94; Rh -0.09 4.39 -6.14; Rh -4.12 2.08 -6.13; Ti -1.06 -1.19 7.52; Ti -0.25 1.67 7.52; Rh 3.94 -2.59 -6.14; Ti 1.82 -0.48 7.53; Rh -4.14 -2.60 -6.13; Rh 6.65 -4.10 -1.74; N 6.76 -1.95 3.86; N -4.80 1.42 6.28; Rh -2.78 4.41 -6.13; Ti 5.54 -3.11 5.04; N 1.41 -5.03 6.29; Ti -6.87 3.56 2.67; Ti -3.13 0.94 7.53; N 3.89 3.57 6.28; Rh -5.47 -0.26 -6.13; N 5.12 -1.44 6.30; Ti 1.00 -3.35 7.54; Ti 2.64 2.39 7.52; Rh -1.45 0.50 -8.26; Rh 1.26 0.47 -8.30; Ti 7.19 -3.64 2.65; Rh -0.15 -1.85 -8.31; N 5.93 -4.77 3.85; Rh -6.79 3.64 -3.94; N 4.30 -4.31 6.30; Rh -0.07 2.80 -8.31; N -1.48 0.48 8.70; Ti 4.71 0.24 7.54; N 0.57 -1.68 8.73; Ti 3.89 -2.63 7.57; N 1.39 1.20 8.72; Rh 2.57 -1.84 -8.34; Rh -2.84 -1.83 -8.30; Rh -2.77 2.87 -8.30; Rh -4.14 0.54 -8.31; N -2.29 -2.36 8.72; Rh -5.47 4.41 -6.13; N -0.63 3.33 8.73; Rh -6.79 2.07 -6.14; N 3.45 -0.97 8.77; Ti -5.20 3.09 7.52; N -3.53 2.61 8.72; Ti 3.08 -5.50 7.54; N -0.22 -4.55 8.74; Rh -1.43 5.15 -8.34; Ti 0.14 -0.02 9.91; N 4.29 1.91 8.74; N 2.69 -3.84 8.77; Rh -5.49 -1.81 -8.34; N 7.20 -3.58 6.29; Ti -2.71 -0.67 9.91; Ti -1.86 2.13 9.91; Ti 6.79 -1.90 7.54; Ti -0.68 -2.89 9.92; Rh -5.48 2.86 -8.32; Ti 1.04 2.85 9.92; Ti 2.17 -2.20 9.92; Ti 3.03 0.72 9.92; Ti 7.60 -5.26 5.04; Rh -0.11 1.17 -10.47; Rh -1.56 -1.05 -10.47; Rh -4.16 5.16 -8.34; Rh 1.16 -1.16 -10.58; Ti 5.97 -4.77 7.54; Rh -6.81 0.51 -8.33; N 6.38 -0.22 8.73; N 5.56 -3.06 8.77; Rh -2.75 1.32 -10.47; Rh 2.58 1.18 -10.60; Rh -8.16 4.39 -6.13; Ti 1.44 -5.05 9.92; Rh 1.24 3.51 -10.60; Ti 5.13 -1.34 9.92; Rh -1.37 3.58 -10.58; Rh 3.87 -1.09 -10.63; Rh -4.22 -0.98 -10.58; Ti 5.96 1.47 9.92; Ti 4.40 -4.33 9.92; Rh -4.11 3.64 -10.60; Rh -6.85 5.14 -8.32; Rh -8.15 2.81 -8.32; Rh -5.46 1.32 -10.60; Rh -0.13 5.95 -10.63; Ti 8.87 -4.05 7.52; Rh -2.79 5.89 -10.63; N 7.63 -5.23 8.74; Ti 7.23 -3.54 9.92; Rh -6.85 3.58 -10.62; Rh -5.59 5.92 -10.60; Rh -9.51 5.13 -8.34; Rh -8.27 5.93 -10.60; Ti 9.27 -5.73 9.90"}, "run_times": ["relaxations with the learned potential PET-MAD, which propose the guest's sites, 3 runs (108 to 187 atoms): 82 to 490 s each on 16 vCPUs (AMD EPYC).", "r²SCAN relaxation, 4 runs (108 to 109 atoms): 135 to 411 s each on 8 vCPUs (AMD EPYC, Intel Xeon).", "r²SCAN single point, with a search for lower electronic states, in the DFT code, 13 runs (108 to 188 atoms): 35 to 129 s each on one H200.", "PBEsol stresses of the perfect crystal, for its lattice, in the DFT code (1 atoms): 6 s on 16 vCPUs (AMD EPYC).", "PBEsol single point, with a search for lower electronic states, in the DFT code, 6 runs (108 to 188 atoms): 30 to 88 s each on one H200.", "PBEsol single point, with a search for lower electronic states, in the DFT code, 2 runs (108 to 188 atoms): 25 to 77 s each on one H100.", "RPBE stresses of the perfect crystal, for its lattice, in the DFT code (1 atoms): 5 s on 16 vCPUs (AMD EPYC).", "RPBE single point, with a search for lower electronic states, in the DFT code, 6 runs (108 to 188 atoms): 24 to 74 s each on one H200.", "r²SCAN relaxation, 10 runs (187 to 188 atoms): 13 to 62 s each on one H200.", "r²SCAN relaxation, 5 runs (187 to 188 atoms): 324 to 771 s each on 16 vCPUs (AMD EPYC, Intel Xeon).", "r²SCAN relaxation, 2 runs (187 atoms): 53 to 62 s each on one H100.", "r²SCAN relaxation, in which at least one calculation stopped for want of memory, 3 runs: 1,154 to 4,802 s each on 16 vCPUs (Intel Xeon).", "r²SCAN relaxation, 2 runs (188 atoms): 1,356 to 1,523 s each on 32 vCPUs (AMD EPYC).", "r²SCAN single point, with a search for lower electronic states, in the DFT code, 2 runs (188 atoms): 2,753 to 6,012 s each on 32 vCPUs (AMD EPYC 9755, Intel Xeon).", "RPBE single point, with a search for lower electronic states, in the DFT code, 2 runs (187 to 188 atoms): 60 to 69 s each on one H100."]}